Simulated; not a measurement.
{"formula": "SrAg2O4", "space_group": "I4_1/a", "property": "effective masses", "method": {"name": "r²SCAN without spin–orbit coupling or phonons, as the bare bands' conductivity masses, averaged over each edge's carriers at 300 K", "program": "The DFT code and BoltzTraP2 26.3.1"}, "notes": ["A carrier's mass is the harmonic mean over directions.", "The distance to the next band is the least at one k-point, among the states within 0.1 eV of the edge.", "Coordinates of k are in the reciprocal axes of the conventional cell.", "The remaining notes are on the crystal's structure and ground state.", "In our tests on oxides and fluorides of Cu or Ag that is beyond divalent, the gap in r²SCAN was typically 45 to 65% narrower than HSE06's, which may itself be too wide."], "caution": "Some of these results are doubtful; see the notes after them.", "structure": {"origin_choice": 2, "cell": {"a": 6.143, "c": 10.2}, "sites": [["Ag", "8c", 0, 0, 0], ["Sr", "4b", 0, 0.25, 0.625], ["O", "16f", 0.1436, 0.0315, 0.8248]], "relaxed_in": "r²SCAN", "starting_structure": "a calculated one from the Open Quantum Materials Database"}, "values": {"electron_mass_mₑ": 2.8, "electron_masses_by_direction_mₑ": {"in the ab plane": 2.2, "along c": 6.6}, "electron_density_of_states_mass_mₑ": 4.3, "effective_density_of_conduction_states_at_300_K_per_cm3": 2.2e+20, "conduction_bottom_at": "near k = (0, 0, 0.32)", "distance_to_the_next_conduction_band_eV": 0.57, "hole_mass_mₑ": 4.6, "hole_masses_by_direction_mₑ": {"in the ab plane": 4.4, "along c": 5.2}, "hole_density_of_states_mass_mₑ": 15, "effective_density_of_valence_states_at_300_K_per_cm3": 1.5e+21, "valence_top_at": "zone-boundary point k = (0.5, 0, 0.5)", "distance_to_the_next_valence_band_eV": 0.0}, "ground_state": {"method": "r²SCAN", "program": "dft", "energy_above_hull_meV_per_atom": 0, "magnetic_order": "none"}, "notes_on_the_results": {"notes": ["HSE06 puts the conduction bottom at Γ, so the electrons' masses may differ from these.", "The gap of these bands, 1.32 eV, is well under HSE06's with spin–orbit coupling, 2.47, so their edges may be other states than the real ones, or have other shapes."], "on_the_method": {"known_error": "We have no test on bands as narrow as its holes', whose masses depend strongly on the functional, and whose real carriers often hop as small polarons."}}, "run_times": {"this_property": ["r²SCAN single point with band energies (14 atoms, 4×4×4 k-mesh, bands at 44 k-points): 11 s on 4 vCPUs (AMD EPYC).", "r²SCAN single point with band energies, 4 runs (14 atoms, 4×4×4 k-mesh): from 11 s (bands at 320 k-points) to 19 s (bands at 286 k-points) on 16 vCPUs (AMD EPYC), summing to 59 s.", "BoltzTraP2, band interpolation and Boltzmann transport (14 atoms, 6 bands, 556 irreducible k-points): 6 s on 4 vCPUs (AMD EPYC).", "Together these used 17 vCPU-minutes."]}}